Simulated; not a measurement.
{"formula": "NdAlO3", "space_group": "Pm-3m", "property": "electronic permittivity and Born charges", "method": {"name": "HSE06 perturbation theory, with the ions held, on the structure from r²SCAN", "program": "our DFT code", "known_error": "In our tests of HSE06 on 19 crystals without moments, the electronic permittivity was typically 2% from the measured one, and at worst 35% too low, but no tested crystal had 4f in the core."}, "notes": ["The indices and the reflectance, at normal incidence, hold well below the gap and above the vibrations, and the polarisability is by Clausius and Mossotti's relation.", "Tensors have x along a and y in the plane of a and b, and a Born tensor is that of the atom at its site's listed position, with a row for each direction of the field.", "The structure's stability wasn't tested in HSE06.", "The remaining notes are on the crystal's structure and ground state.", "A real form can lie above another if it is made at high pressure or temperature. DFT can also misrank two forms, as r²SCAN puts rutile above anatase, and hcp Co above bcc.", "Nd is calculated as trivalent, with its 4f electrons held in the core, so their moment and levels are left out. Its PAW file is pslibrary's, regenerated with an added f projector that was set by agreement with VASP.", "The gap in r²SCAN is usually too narrow, but the 4f levels that are left out, above all Pr's and Tb's, can really lie inside a wide gap, and make the real one narrower still."], "structure": {"cell": {"a": 3.746}, "sites": [["Nd", "1a", 0, 0, 0], ["Al", "1b", 0.5, 0.5, 0.5], ["O", "3c", 0, 0.5, 0.5]], "relaxed_in": "r²SCAN", "starting_structure": "a calculated one from the Materials Project"}, "values": {"electronic_permittivity": 4.19, "refractive_index": 2.05, "principal_refractive_indices": [2.047, 2.047, 2.047], "birefringence": 0.0, "reflectance_below_the_gap": 0.118, "electronic_polarisability_Å3_per_formula_unit": 6.47, "electronic_permittivity_tensor": [[4.19, 0, 0], [0, 4.19, 0], [0, 0, 4.19]], "born_charges_e": [{"site": "Nd", "mean": 4.37}, {"site": "Al", "mean": 2.91}, {"site": "O", "mean": -2.43, "tensor": [[-2.46, 0, 0], [0, -2.41, 0], [0, 0, -2.41]]}]}, "ground_state": {"method": "r²SCAN", "program": "our DFT code", "energy_above_hull_meV_per_atom": 21, "magnetic_order_without_4f_moments": "none"}, "notes_on_the_results": {"notes": ["The remaining notes are on the crystal's structure and ground state.", "The crystal lies 21 meV per atom above another structure of this formula, one from the Materials Project in space group R-3c."]}, "run_times": {"this_property": ["Our DFT code, HSE06 single point (5 atoms, 54 k-points): 7 s on 16 vCPUs (Intel Xeon).", "Our DFT code, HSE06 DFPT permittivity and Born charges with their ground state (5 atoms, 54 k-points, 96-point k-mesh for the field's response in a reduced basis, 896-point k-mesh for the sum of the electric susceptibility, 4×4×4 k-mesh for the exact exchange in that response): 2.2 min on 16 vCPUs (Intel Xeon).", "Together these used 38 vCPU-minutes."]}}